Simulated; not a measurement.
{"formula": "Sm2Si2O7", "space_group": "P-1", "property": "elastic stiffness", "method": {"name": "r²SCAN, from the stresses under strains of about 1% with the atoms relaxed, at 0 K", "program": "our DFT code", "known_error": "In our tests of r²SCAN on semiconductors and insulators without moments, the bulk modulus was typically 6% from the measured one (167 crystals), and the shear modulus 4%, mostly too high (57)."}, "notes": ["The constants are the independent ones, in Voigt's notation, with x along a and y in the plane of a and b.", "The first three moduli are a polycrystal's, as Hill's means of Reuss's and Voigt's bounds, and they give the sound speeds and the Debye temperature. The hydrostatic bulk modulus is a single crystal's, in the limit of zero pressure. The minimum conductivity is Cahill's estimate of what vibrations alone would carry in the same solid fully disordered, at high temperature, and isn't the crystal's.", "An elastically stable crystal can still have unstable vibrations.", "With 4f held in the core, any softening from those electrons' order or their response to a strain is left out. In our tests on 19 such crystals of trivalent lanthanides, eight of them elements, the bulk modulus was typically 4% from the measured one.", "The remaining notes are on the crystal's structure and ground state.", "Sm is calculated as trivalent, with its 4f electrons held in the core, so their moment and levels are left out. Its PAW file is pslibrary's, regenerated with an added f projector that was set by agreement with VASP.", "Sm's empty 4f level may really lie below the conduction band, and narrow the gap.", "The gap in r²SCAN is usually too narrow, unless a real 4f level lies inside it."], "caution": "Some of these results are doubtful; see the notes after them.", "values": {"bulk_modulus_GPa": 91.7, "shear_modulus_GPa": 42.3, "young_modulus_GPa": 110, "poisson_ratio": 0.3, "elastically_stable": true, "elastic_constants_GPa": {"C11": 174, "C12": 63.4, "C13": 45.6, "C22": 178, "C23": 74.5, "C33": 178, "C44": 62.6, "C55": 41.2, "C66": 25.2, "C14": 2.4, "C15": 24.3, "C16": 7.5, "C24": 0.4, "C25": 1.4, "C26": 10.6, "C34": 2.7, "C35": 34.2, "C36": -1.1, "C45": -1.7, "C46": -14.4, "C56": -3.3}, "density_g_per_cm3": 5.24, "hydrostatic_bulk_modulus_GPa": 83.7, "bulk_modulus_bounds_GPa": [83.7, 99.7], "shear_modulus_bounds_GPa": [35.7, 48.9], "universal_anisotropy_index": 2.0, "bulk_over_shear_modulus": 2.17, "young_moduli_along_x_y_z_GPa": [135, 124, 119], "linear_compressibilities_along_x_y_z_per_TPa": [4.94, 2.1, 4.91], "longitudinal_sound_speed_km_per_s": 5.32, "transverse_sound_speed_km_per_s": 2.84, "mean_sound_speed_km_per_s": 3.17, "debye_temperature_K": 397, "minimum_lattice_thermal_conductivity_W_per_m_K": 1.1}, "measured": ["Measured: density 5.1 g/cm³ (type F (triclinic), powder, 293 K, pycnometer).", "Measured: density 5.26 g/cm³ (type F (triclinic), powder, X-ray density)."], "structure": {"cell": {"a": 5.401, "b": 8.553, "c": 12.894, "alpha": 90.55, "beta": 91.38, "gamma": 92.45}, "sites": [["Sm", "2i", 0.2292, 0.3234, 0.268], ["Sm", "2i", 0.2366, 0.7963, 0.2362], ["Sm", "2i", 0.246, 0.9026, 0.9076], ["Sm", "2i", 0.2594, 0.3958, 0.5865], ["Si", "2i", 0.2098, 0.2554, 0.9808], ["Si", "2i", 0.2167, 0.0052, 0.6787], ["Si", "2i", 0.2895, 0.5027, 0.8201], ["Si", "2i", 0.2923, 0.7464, 0.5268], ["O", "2i", 0.0066, 0.088, 0.263], ["O", "2i", 0.0079, 0.8546, 0.0811], ["O", "2i", 0.0354, 0.6489, 0.5525], ["O", "2i", 0.0384, 0.4705, 0.7469], ["O", "2i", 0.1122, 0.2672, 0.0974], ["O", "2i", 0.1114, 0.1761, 0.6593], ["O", "2i", 0.2422, 0.4305, 0.9338], ["O", "2i", 0.2918, 0.9238, 0.5704], ["O", "2i", 0.365, 0.7407, 0.4066], ["O", "2i", 0.3814, 0.6848, 0.8206], ["O", "2i", 0.4536, 0.0121, 0.7595], ["O", "2i", 0.4565, 0.1562, 0.9687], ["O", "2i", 0.4881, 0.3577, 0.4192], ["O", "2i", 0.4893, 0.5826, 0.2392]], "relaxed_in": "r²SCAN", "starting_structure": "a calculated one from the Materials Project"}, "ground_state": {"method": "r²SCAN", "program": "our DFT code", "energy_above_hull_meV_per_atom": 0, "magnetic_order_without_4f_moments": "none"}, "notes_on_the_results": {"notes": ["The crystal is so anisotropic that its polycrystal's shear modulus, and what follows from that, is only a rough guide."]}, "run_times": {"this_property": ["Our DFT code, r²SCAN relaxation in a fixed cell for the elastic constants, 13 runs (44 atoms, 36 k-points): from 16 s (3 steps) to 2.2 min (6 steps) on 16 vCPUs, summing to 16 min."]}}